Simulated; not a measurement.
{"formula": "PdSn4P2", "space_group": "P2/m", "property": "Bader charges", "method": {"name": "r²SCAN+rVV10, with Bader's analysis of the density", "program": "our DFT code", "known_error": "In our tests on over 100 crystals, our DFT code's and VASP's mean charges of an element differed by 0.01 e in the median, and by about 0.3 e at most, in perchlorates, where our DFT code's match a calculation with all the electrons."}, "notes": ["Sites are numbered by element in the order of the structure's list, and are given only where an element's atoms differ by 0.05 e or more.", "A Bader charge is not an oxidation state: in a salt it's usually smaller, and in an alloy it also counts how the atoms share the space.", "Our own script averages the atoms' charges, and gives any maximum of the density on a bond between two like atoms of a non-metal or metalloid to those atoms.", "Electrons between the atoms, as in an electride, count as an atom's unless the density has a maximum there.", "The values leave out spin–orbit coupling."], "values": {"mean_charges_e": {"Pd": -0.81, "Sn": 0.65, "P": -0.9}, "charges_of_unlike_sites_e": {"Sn1": 0.58, "Sn2": 0.73}, "mean_basin_volumes_Å3": {"Pd": 21.9, "Sn": 24.4, "P": 27.7}}, "structure": {"cell": {"a": 6.764, "b": 3.946, "c": 7.265, "beta": 115.74}, "sites": [["Pd", "1a", 0, 0, 0], ["Sn", "2m", 0.2798, 0, 0.8381], ["Sn", "2n", 0.2332, 0.5, 0.2498], ["P", "2n", 0.3391, 0.5, 0.6416]], "relaxed_in": "r²SCAN+rVV10", "starting_structure": "a calculated one from the Alexandria database"}, "ground_state": {"method": "r²SCAN+rVV10", "program": "our DFT code", "energy_above_hull_meV_per_atom": 31, "magnetic_order": "none"}, "run_times": {"this_property": ["Our DFT code, r²SCAN+rVV10 single point with Bader charges (7 atoms, 560 k-points): 12 s on 16 vCPUs (AMD EPYC)."]}}